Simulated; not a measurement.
{"formula": "BaAu2Sn", "space_group": "R-3m", "property": "Bader charges", "method": {"name": "r²SCAN, with Bader's analysis of the density", "program": "our DFT code", "known_error": "In our tests on over 100 crystals, our DFT code's and VASP's mean charges of an element differed by 0.01 e in the median, and by about 0.3 e at most, in perchlorates, where our DFT code's match a calculation with all the electrons."}, "notes": ["A Bader charge is not an oxidation state: in a salt it's usually smaller, and in an alloy it also counts how the atoms share the space.", "Our own script averages the atoms' charges, and gives any maximum of the density on a bond between two like atoms of a non-metal or metalloid to those atoms.", "Electrons between the atoms, as in an electride, count as an atom's unless the density has a maximum there.", "The values leave out spin–orbit coupling."], "values": {"mean_charges_e": {"Ba": 1.38, "Au": -0.83, "Sn": 0.29}, "mean_basin_volumes_Å3": {"Ba": 27.8, "Au": 28.8, "Sn": 26.2}}, "structure": {"cell": {"a": 4.765, "c": 17.041}, "sites": [["Ba", "3a", 0, 0, 0], ["Au", "6c", 0, 0, 0.2087], ["Sn", "3b", 0, 0, 0.5]], "relaxed_in": "r²SCAN", "starting_structure": "a calculated one from the Alexandria database"}, "ground_state": {"method": "r²SCAN", "program": "our DFT code", "energy_above_hull_meV_per_atom": 94, "magnetic_order": "none"}, "run_times": {"this_property": ["Our DFT code, r²SCAN single point with Bader charges (4 atoms, 1,960 k-points): 25 s on 4 vCPUs (AMD EPYC)."]}}